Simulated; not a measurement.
{"property": "adsorption energy", "adsorbate": "H2Se", "adsorbate_name": "hydrogen selenide", "adsorbate_formula": "H2Se", "surface": "bare monoclinic HfO₂(-111)", "series": ["Adsorption of the hydrides of Ge, As, Se and Br on bare monoclinic HfO₂(-111), changing the element", "Adsorption of the hydrides of group 16 on bare monoclinic HfO₂(-111), changing the element", "Adsorption of H2Se on bare oxides, changing the oxide", "Adsorption of H2Se on monoclinic HfO₂(-111), changing how the surface is ended"], "definition": "The energy of the slab with one adsorbate, less those of the relaxed clean slab and the free adsorbate, so that a negative one means binding. It has no zero-point, thermal or spin–orbit term.", "method": "Plane-wave PAW DFT, with a dipole correction and Gaussian smearing of 0.01 eV, extrapolated to none. r²SCAN+rVV10 relaxed the slabs at a cutoff of 570 eV with the Γ point. rev-vdW-DF2, RPBE-D3, HSE06-D3 and ωB97M-V are self-consistent single points on those structures, at 510 eV (570 for ωB97M-V). D3 is the dftd3 library's, with zero damping for RPBE and Becke–Johnson damping for HSE06. The free adsorbate is in a box, at Γ. The DFT code's cutoffs are the middle of a smooth edge, and its single points have its search for lower electronic states. The slab's runs have no spin, and that with the adsorbate was tested for a magnetic state.", "slab": "The slab was cut from the bulk crystal, with 3 trilayers, of which the lowest is held. Its back is bare and relaxed. Its cell has 72 O and 36 Hf, and one adsorbate on one side, which is 0.76 per nm².", "search": "The learned potential PET-MAD with D3 proposed poses from 80 starts and 24 further moves, and a second search proposed other sites for a product. DFT took a few steps in 16 trials, and went on to relax 11. The search was for the whole molecule, and didn't look for its reactions, whose products may lie much lower. Starts were put in contact, so a barrier may lie between the gas and a structure here.", "known_errors": "Against 25 measured energies of small molecules on bare MgO, TiO₂ and ZnO, r²SCAN+rVV10 passed our check. It missed them by 0.12 eV on average (20% of their mean), always binding too strongly, and changes between like cases by 0.08 eV (23%). The other methods' errors in the energies were 9% in rev-vdW-DF2, 17% in RPBE-D3, 24% in HSE06-D3 and 19% in ωB97M-V. None of those adsorbates had Se, so this case counts as unchecked. In 76 adsorptions of molecules on silicon and, less often, its oxide and nitride, mostly weak ones, the mean differences from our values corrected to CCSD(T) were 8% (0.05 eV) for r²SCAN+rVV10, 10% for rev-vdW-DF2, 12% for ωB97M-V, 15% for RPBE-D3 and 17% for HSE06-D3. In 70 random cases, two searches that were at least as thorough as this one differed by over 0.05 eV in five (by up to 1.2 eV, or about 50%), and in a sixth only one of them found a minimum with the molecule whole. So a lower structure is missed in a few per cent or more. In 25 cases, 1.3 to 2 times the area moved the energy by 0.02 eV on average (1%), and 0.19 at most. In 27 cases on nine crystalline faces, a slab half as thick again moved it by 0.01 eV on average (1%) and 0.08 at most, but on rutile TiO₂(110) the thickness moved it by up to 0.3 eV (12%).", "adsorption_energy_eV": {"r²SCAN+rVV10": -0.7, "rev-vdW-DF2": -0.59, "RPBE-D3": -0.53, "HSE06-D3": -0.76, "ωB97M-V": -0.67}, "agreement": "The 5 functionals agree on the sign. They span 0.23 eV, or 33% of r²SCAN+rVV10's value.", "lower_product_from_another_start": {"about": "So in r²SCAN+rVV10 the whole adsorbate is at best metastable. The barrier to this wasn't calculated and may be high, and other products may lie lower.", "binding": "It is split into HSe (bonded to the surface's Hf) and H (bonded to the surface's O). Within the adsorbate 1 Se–H bond opened.", "energy_from_the_same_zero_eV": {"r²SCAN+rVV10": -1.97, "rev-vdW-DF2": -1.68, "RPBE-D3": -1.54, "HSE06-D3": -2.13, "ωB97M-V": -2.04}}, "log10_of_the_desorption_rate_per_s": {"about": "Only an estimate, which takes the binding energy for the barrier. Its prefactor of 1e15 per second is assumed, and could be off by two or three powers of ten. Each 0.1 eV of error in the energy is about another, and r²SCAN+rVV10 mostly binds too strongly, so the true rate is probably higher, and may lie outside the range. A reaction may come first.", "150 °C": {"r²SCAN+rVV10": 7, "range_over_the_functionals": [6, 9]}, "300 °C": {"r²SCAN+rVV10": 9, "range_over_the_functionals": [8, 10]}}, "in_r²SCAN+rVV10": {"geometry": {"about": "A bond here is a distance within 0.4 Å of the sum of two covalent radii, or 0.3 Å with H.", "binding": "Its Se is bonded to 1 Hf of the surface.", "bonds_to_the_surface": {"adsorbate Se (which had bonds to 2 H) to surface Hf (which had bonds to 6 O)": {"ang": [3.08], "bond_index_ICOBI": [0.3]}}, "height_of_its_lowest_Se_over_the_outermost_O_ang": 1.49, "its_most_changed_bonds_free_and_adsorbed_ang": {"Se–H": [[1.463, 1.495], [1.463, 1.466]]}, "angles_free_and_adsorbed_deg": {"at its bonded Se": [[90.7], [92.4]]}, "largest_move_in_the_slab_but_for_H_ang": {"O": 0.29}, "shortest_distance_to_its_periodic_images_ang": 10.24}, "parts_of_the_energy_eV": {"straining_the_slab": 0.21, "straining_the_adsorbate": 0.01, "joining_the_two_in_those_shapes": -0.92}, "rVV10's_term_within_the_whole_eV": -0.24, "bader_charges_e": {"net_on_the_adsorbate's_atoms": 0.05, "at_its_closest_bonds_before_and_after": {"adsorbate Se (which had bonds to 2 H)": [0.15, 0.05], "surface Hf (which had bonds to 6 O)": [2.69, 2.68]}}, "dipole_of_the_free_adsorbate_debye": 0.66, "shift_of_the_vacuum_level_on_adsorption_eV": -0.28, "vibrations": {"about": "Harmonic and unscaled. The slab is fixed but for atoms bonded to the adsorbate (unless 6.5 or more times as heavy as their partner), so some modes are partly the slab's. The zero-point change is with all of it fixed. The adsorbed list has only modes with over 12% of their kinetic energy on the adsorbate. Modes against the surface are rough, and those under 100 cm⁻¹ aren't listed.", "free_per_cm": [2440, 2426, 1061], "adsorbed_per_cm": [2410, 2104, 1051, 620, 391, 223], "change_of_zero_point_energy_on_adsorption_eV": 0.06}, "structure": {"about": "In Å, from the slab's nearest atom, with z along the outward normal.", "cell_ang": [[11.87, 0.0, 0.0], [-4.945, 11.033, 0.0], [0.0, 0.0, 26.0]], "adsorbate": ["Se 0.86 -3.05 1.49", "H 0.48 -1.65 1.14", "H 2.19 -2.65 1.94"], "nearest_atoms_of_the_slab": ["O 0.00 0.00 0.00", "O -0.17 -2.35 -1.41", "Hf 1.11 -0.73 -1.49", "O 2.95 -0.81 -0.46", "Hf 1.03 -4.16 -1.37", "O 2.97 -4.62 -0.59", "O -0.89 -4.67 -0.89", "Hf 4.11 -2.71 -0.91", "O -2.71 -0.91 -0.55", "Hf -2.14 -2.95 -1.20", "O 2.25 -2.61 -2.13", "Hf -1.50 0.96 -0.91"]}}, "orbital_levels_from_the_vacuum_eV": {"about": "A thin slab's edges differ from a thick crystal's, and may be those of either face. An empty level within 1.2 eV of the vacuum is left out.", "r²SCAN+rVV10": {"clean_slab_over_the_whole_zone": {"highest_filled": -6.84, "lowest_empty": -2.36}, "free_adsorbate": {"highest_filled": -6.19}, "clean_slab_on_the_mesh": {"highest_filled": -6.86, "lowest_empty": -2.3}, "with_the_adsorbate_on_the_mesh": {"highest_filled": -6.58, "lowest_empty": -2.06, "shares_of_those_on_the_adsorbate": [0.0, 0.08]}}, "HSE06": {"clean_slab_over_the_whole_zone": {"highest_filled": -7.52, "lowest_empty": -1.91}, "free_adsorbate": {"highest_filled": -6.74}, "with_the_adsorbate_on_the_mesh": {"highest_filled": -7.26, "lowest_empty": -1.68, "shares_of_those_on_the_adsorbate": [0.0, 0.28]}}}, "runs_below": "They are those on the slab with its adsorbate, and any that ran out of memory. The references' had like inputs, and are left out with their warnings. The first steps were stopped after six on purpose, which the DFT code can call a failure.", "run_times": ["search for poses with the learned potential PET-MAD-S 1.6.0 and D3 (111 atoms): 971 s on 16 vCPUs (AMD EPYC).", "r²SCAN+rVV10 first steps from several poses in the DFT code, 5 runs (111 atoms): 203 to 812 s each on 8 vCPUs (AMD EPYC, Intel Xeon).", "r²SCAN+rVV10 relaxation, 10 runs (111 atoms): 132 to 1,300 s each on 8 vCPUs (AMD EPYC, Intel Xeon).", "relaxations with a learned potential, and not DFT (111 atoms): 32 s on one shared H100.", "r²SCAN+rVV10 forces at displaced structures, for vibrations, in the DFT code (111 atoms): 914 s on 8 vCPUs (AMD EPYC).", "r²SCAN+rVV10 single point, 3 runs (111 atoms): 206 to 655 s each on 8 vCPUs (AMD EPYC, Intel Xeon).", "rev-vdW-DF2 and RPBE single points, 2 runs (111 atoms): 142 to 144 s each on 8 vCPUs (Intel Xeon).", "HSE06 single point, 2 runs (111 atoms): 640 to 809 s each on 8 vCPUs (AMD EPYC).", "run in the DFT code that needed more memory, 2 runs: 1,078 to 1,501 s each on 8 vCPUs (AMD EPYC, Intel Xeon).", "ωB97M-V single point, 2 runs (111 atoms): 1,312 to 2,226 s each on 16 vCPUs (AMD EPYC, Intel Xeon)."]}